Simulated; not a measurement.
{"material": "amorphous SiO₂/largely crystalline HfO₂ with an oxide layer of 75% Ba and 25% V", "family": "dipole layers between amorphous silica and largely crystalline hafnia", "design": {"dopant": "V", "codopant": "Ba", "share": 75}, "added_cations_1e14_per_cm2": {"Ba": 5.44, "V": 1.81}, "method": "Learned potentials made this structure. NEP89 quenched the two films, and PET-MAD relaxed them, and then, with every mass set to 25 u, melted the middle of the stack at 5000 K, held it at 3200 K for 4.5 ps, cooled it to 1400 K in 9 ps and then to 100 K, and relaxed it. r²SCAN at 500 eV (PAW, Γ point, dipole correction) then relaxed it for up to 12 steps, towards 0.12 eV/Å. Atoms tagged 0 stayed where the potentials put them, and those tagged 2 moved as one body. The undoped stacks' and crystalline oxides' values were calculated beforehand in the DFT code, with the same PAW files. A threshold shift is the vacuum step of a blank, which is the same stack with a layer of HfO₂, less this stack's.", "check_against_measurements": "This method missed its check: for six elements, differences between mean shifts were 0.32 V off, where 0.25 was allowed and predicting no change gives 0.44. That supports a large change's direction, and not its size. The other quantities are unchecked. No measured shift was compared for Ba. No measured shift was compared for V.", "limits": "There is no silicon channel, gate metal or fixed charge, and the layer was put at the interface by hand. The potentials have no explicit long-range electrostatics. PET-MAD's energies favour large dipoles more than r²SCAN's do, so it probably exaggerates differences between layers. The slab's free faces can set its gap. The melt's height is fixed by an assumed volume for each oxide, which the added thickness mostly repeats.", "note": "This is one small glass. Its step scatters from glass to glass by 0.6 to 1.2 V, depending on the layer, so only the mean of many is a prediction. A state's shares are as the DFT code divides it among the atoms, and another division would give other shares.", "zero_of_the_shifts": "The blank only adds HfO₂ to HfO₂, which should shift nothing, yet its vacuum step lies 0.26 ± 0.05 V from that of the stack with no layer, for an unknown cause. So the zero of these shifts is unsure by about that much, and those from the blank were mostly more negative than the measured ones.", "threshold_shift_of_all_cells_V": {"mean": -1.229, "standard_error": 0.091, "cells": 128, "mean_from_the_stack_with_no_layer": -0.965}, "r2SCAN": {"vacuum_step_hafnia_less_silica_eV": -1.483, "slab_gap_eV": 2.209, "highest_filled_state_shares": {"O": 0.94, "Si": 0.03, "Hf": 0.0, "Ba": 0.01, "V": 0.01}, "lowest_empty_state_shares": {"O": 0.25, "Si": 0.01, "Hf": 0.01, "Ba": 0.0, "V": 0.72}, "threshold_shift_V": -0.018, "largest_force_left_eV_per_angstrom": 0.088, "dopants": {"Ba": {"effective_coordination_number": 6.21, "oxygen_bond_angstrom": 2.738, "share_of_its_oxygens_on_Si": 0.54, "share_of_its_oxygens_on_Hf": 0.65}, "V": {"effective_coordination_number": 3.63, "oxygen_bond_angstrom": 1.726, "share_of_its_oxygens_on_Si": 0.29, "share_of_its_oxygens_on_Hf": 0.43}}, "Si_O_Si_bridges": 38, "oxygens_on_one_Si": 21, "O_O_bonds": 0}, "structure_from_the_learned_potentials": {"cell_angstrom": [10.5, 10.5, 30.0], "elements": "O Si O O O O Si O O O Si O O O Si O O Si O Si O Si O O O Si O Si Si O Si Si O O O O Si O O O O O Si O O O O O Si Si Si Si O O O O O O O O Si O O Si Si Si O O Si O Si O O Hf O Hf Hf Hf Hf O Hf O Hf Hf O O Hf O Hf O Hf O Hf O O Hf O O O Hf O Hf O O O O O O O O O O Hf O O O O O O O O O O O Hf Hf Hf O Hf O O Hf O O O O Hf O Hf O Hf O O O Ba O O O Ba V Ba O Ba V Ba O Ba O O O O O O", "tags": "0101000010011010010001010111010000100011110111101101010110111110100100111122112212211212121122221111122122211221212221111222122111121211122221211111111111111111111", "positions_angstrom": [[2.121, 7.28, 5.366], [6.616, 8.854, 10.052], [10.264, 1.556, 8.101], [7.349, 2.298, 10.149], [2.691, 8.242, 7.856], [8.355, 8.876, 6.921], [4.831, 10.38, 6.25], [0.05, 10.174, 6.14], [6.963, 1.205, 12.619], [6.27, 8.581, 8.489], [0.687, 0.964, 6.877], [6.159, 10.415, 10.391], [1.304, 2.514, 10.157], [10.127, 7.461, 5.737], [1.371, 7.772, 11.537], [0.096, 8.623, 8.153], [5.405, 4.219, 6.516], [4.457, 3.756, 12.104], [1.073, 3.748, 7.706], [0.381, 2.865, 8.86], [3.674, 9.359, 5.671], [8.223, 3.667, 10.434], [3.021, 3.514, 5.843], [5.993, 7.414, 10.664], [0.8, 4.905, 5.382], [2.657, 3.44, 20.895], [6.096, 4.393, 18.752], [6.357, 1.409, 11.107], [0.868, 6.426, 5.95], [2.808, 3.577, 12.031], [1.425, 3.586, 6.131], [3.498, 0.993, 8.472], [4.831, 1.484, 5.776], [4.603, 10.494, 7.842], [8.157, 8.842, 10.581], [6.742, 6.724, 6.759], [9.913, 8.779, 6.691], [4.023, 2.496, 8.074], [2.218, 1.018, 12.256], [3.191, 3.564, 16.517], [4.204, 9.637, 14.862], [7.369, 5.058, 10.233], [6.857, 8.356, 7.003], [0.604, 3.318, 15.765], [1.746, 6.686, 12.632], [9.56, 3.656, 9.493], [4.856, 5.092, 11.216], [1.055, 6.288, 7.569], [1.74, 4.248, 16.485], [5.908, 5.806, 10.218], [1.317, 7.613, 8.458], [6.818, 6.92, 16.868], [0.813, 2.128, 5.728], [8.223, 8.916, 13.258], [2.126, 0.716, 7.62], [3.345, 0.548, 10.002], [0.387, 2.697, 12.766], [6.137, 9.443, 6.007], [10.355, 8.287, 11.868], [1.387, 7.214, 10.005], [3.149, 10.442, 11.485], [8.578, 3.605, 12.016], [4.878, 4.179, 13.584], [5.452, 5.758, 7.129], [9.08, 9.278, 11.849], [3.242, 7.932, 6.338], [4.287, 6.706, 6.522], [2.419, 9.017, 11.513], [4.372, 2.923, 6.531], [5.309, 5.519, 8.736], [1.64, 2.472, 11.769], [5.058, 2.396, 11.363], [9.5, 1.811, 19.821], [7.788, 5.603, 19.149], [2.579, 3.401, 22.613], [4.33, 4.815, 23.099], [2.638, 8.693, 20.534], [9.37, 2.342, 16.635], [4.329, 10.062, 23.112], [6.084, 5.927, 22.818], [6.098, 8.41, 20.361], [9.578, 3.397, 22.617], [0.829, 4.813, 23.099], [0.67, 0.676, 19.374], [1.369, 4.591, 20.939], [2.579, 0.675, 22.816], [9.691, 8.291, 20.557], [4.328, 8.688, 24.584], [8.901, 1.908, 13.11], [7.826, 3.44, 24.571], [5.244, 9.547, 16.73], [4.253, 7.523, 20.295], [9.58, 2.146, 24.201], [2.579, 8.649, 22.629], [4.326, 3.443, 24.569], [0.83, 10.061, 23.112], [9.485, 8.499, 15.574], [1.065, 7.657, 19.902], [1.74, 5.712, 15.747], [10.493, 3.915, 19.489], [9.229, 0.431, 14.751], [7.831, 4.813, 23.102], [0.829, 6.247, 24.629], [7.778, 9.809, 20.957], [4.33, 1.004, 24.629], [6.077, 3.403, 22.615], [6.077, 8.65, 22.629], [9.751, 5.785, 19.611], [8.538, 2.916, 14.865], [0.83, 1.003, 24.63], [0.832, 3.442, 24.569], [6.337, 1.68, 19.838], [2.58, 7.394, 24.208], [2.582, 10.272, 19.201], [7.835, 6.247, 24.632], [9.579, 0.67, 22.821], [6.082, 0.675, 22.818], [7.856, 7.301, 20.44], [7.955, 1.114, 17.371], [1.545, 2.43, 20.032], [0.754, 9.884, 21.057], [9.581, 5.925, 22.814], [9.578, 8.646, 22.627], [4.33, 6.248, 24.628], [5.838, 3.496, 20.487], [7.828, 10.06, 23.114], [6.08, 2.151, 24.199], [4.535, 10.222, 12.315], [4.475, 0.702, 19.362], [4.514, 1.633, 14.294], [9.476, 0.323, 11.938], [2.58, 2.152, 24.198], [7.56, 4.534, 20.913], [2.578, 5.927, 22.813], [9.593, 9.615, 19.041], [4.469, 9.94, 20.991], [7.979, 0.59, 19.278], [7.83, 1.002, 24.634], [9.581, 7.393, 24.208], [0.83, 8.688, 24.584], [6.081, 7.396, 24.21], [3.938, 8.265, 17.168], [7.825, 8.687, 24.585], [0.414, 1.198, 17.466], [5.838, 3.325, 15.878], [4.469, 0.828, 17.356], [4.03, 4.576, 20.942], [6.937, 8.407, 16.181], [2.3, 1.123, 15.645], [5.208, 0.217, 13.916], [3.89, 6.557, 14.168], [3.913, 2.338, 20.417], [10.423, 5.138, 13.643], [8.347, 9.475, 14.917], [3.929, 5.905, 18.274], [6.579, 0.014, 15.013], [0.253, 7.148, 17.39], [5.754, 6.0, 16.099], [1.259, 4.542, 18.057], [8.266, 6.248, 17.16], [6.048, 9.775, 18.823], [6.336, 7.102, 18.48], [9.023, 3.748, 18.016]]}, "structure_after_r2SCAN": {"cell_angstrom": [10.5, 10.5, 30.0], "elements": "O Si O O O O Si O O O Si O O O Si O O Si O Si O Si O O O Si O Si Si O Si Si O O O O Si O O O O O Si O O O O O Si Si Si Si O O O O O O O O Si O O Si Si Si O O Si O Si O O Hf O Hf Hf Hf Hf O Hf O Hf Hf O O Hf O Hf O Hf O Hf O O Hf O O O Hf O Hf O O O O O O O O O O Hf O O O O O O O O O O O Hf Hf Hf O Hf O O Hf O O O O Hf O Hf O Hf O O O Ba O O O Ba V Ba O Ba V Ba O Ba O O O O O O", "tags": "0101000010011010010001010111010000100011110111101101010110111110100100111122112212211212121122221111122122211221212221111222122111121211122221211111111111111111111", "positions_angstrom": [[2.121, 7.28, 5.366], [6.659, 8.852, 10.023], [10.264, 1.556, 8.101], [7.424, 2.333, 10.052], [2.691, 8.242, 7.856], [8.355, 8.876, 6.921], [4.831, 10.38, 6.25], [0.05, 10.174, 6.14], [7.031, 1.158, 12.48], [6.27, 8.581, 8.489], [0.687, 0.964, 6.877], [6.268, 10.442, 10.256], [1.362, 2.472, 10.096], [10.127, 7.461, 5.737], [1.435, 7.732, 11.52], [0.096, 8.623, 8.153], [5.405, 4.219, 6.516], [4.534, 3.707, 12.006], [1.073, 3.748, 7.706], [0.381, 2.865, 8.86], [3.674, 9.359, 5.671], [8.255, 3.712, 10.385], [3.021, 3.514, 5.843], [6.015, 7.43, 10.661], [0.8, 4.905, 5.382], [2.924, 3.165, 20.543], [6.349, 4.141, 18.404], [6.429, 1.416, 10.972], [0.868, 6.426, 5.95], [2.886, 3.546, 11.95], [1.425, 3.586, 6.131], [3.498, 0.993, 8.472], [4.831, 1.484, 5.776], [4.603, 10.494, 7.842], [8.208, 8.784, 10.506], [6.742, 6.724, 6.759], [9.913, 8.779, 6.691], [4.023, 2.496, 8.074], [2.333, 1.0, 12.243], [3.411, 3.303, 16.257], [4.503, 9.446, 14.566], [7.403, 5.096, 10.181], [6.857, 8.356, 7.003], [0.818, 3.096, 15.505], [1.802, 6.642, 12.607], [9.614, 3.71, 9.486], [4.903, 5.108, 11.206], [1.055, 6.288, 7.569], [1.974, 4.002, 16.218], [5.935, 5.832, 10.196], [1.317, 7.613, 8.458], [7.097, 6.719, 16.541], [0.813, 2.128, 5.728], [8.324, 8.901, 13.152], [2.126, 0.716, 7.62], [3.345, 0.516, 9.978], [0.441, 2.66, 12.623], [6.137, 9.443, 6.007], [10.418, 8.244, 11.8], [1.45, 7.194, 9.989], [3.223, 10.393, 11.45], [8.594, 3.614, 11.964], [5.008, 4.043, 13.48], [5.452, 5.758, 7.129], [9.162, 9.242, 11.737], [3.242, 7.932, 6.338], [4.287, 6.706, 6.522], [2.468, 8.99, 11.542], [4.372, 2.923, 6.531], [5.309, 5.519, 8.736], [1.734, 2.433, 11.69], [5.124, 2.386, 11.209], [9.769, 1.518, 19.496], [8.068, 5.328, 18.792], [2.858, 3.098, 22.258], [4.609, 4.512, 22.744], [2.917, 8.42, 20.184], [9.617, 2.085, 16.35], [4.608, 9.76, 22.757], [6.363, 5.624, 22.464], [6.371, 8.13, 20.023], [9.857, 3.094, 22.262], [1.108, 4.51, 22.744], [0.94, 0.39, 19.038], [1.636, 4.32, 20.617], [2.858, 0.372, 22.461], [9.963, 7.972, 20.211], [4.607, 8.386, 24.229], [9.012, 1.865, 12.935], [8.104, 3.137, 24.217], [5.47, 9.321, 16.425], [4.528, 7.252, 19.937], [9.859, 1.844, 23.846], [2.858, 8.346, 22.274], [4.605, 3.14, 24.215], [1.109, 9.758, 22.757], [9.752, 8.464, 15.384], [1.369, 7.381, 19.537], [1.99, 5.473, 15.504], [10.74, 3.65, 19.202], [9.483, 0.394, 14.549], [8.11, 4.51, 22.747], [1.108, 5.944, 24.275], [8.055, 9.514, 20.612], [4.609, 0.701, 24.274], [6.355, 3.1, 22.26], [6.356, 8.348, 22.274], [10.019, 5.56, 19.296], [8.686, 2.82, 14.698], [1.109, 0.7, 24.276], [1.111, 3.139, 24.215], [6.617, 1.42, 19.495], [2.859, 7.091, 23.853], [2.85, 10.016, 18.879], [8.114, 5.944, 24.278], [9.858, 0.367, 22.466], [6.36, 0.372, 22.464], [8.119, 7.017, 20.112], [8.258, 0.764, 17.048], [1.804, 2.168, 19.693], [1.024, 9.581, 20.709], [9.86, 5.622, 22.46], [9.856, 8.344, 22.273], [4.608, 5.945, 24.273], [6.11, 3.23, 20.131], [8.107, 9.758, 22.759], [6.359, 1.848, 23.845], [4.675, 10.166, 12.128], [4.756, 0.439, 19.044], [4.716, 1.495, 14.096], [9.56, 0.286, 11.751], [2.859, 1.849, 23.843], [7.851, 4.237, 20.544], [2.857, 5.624, 22.459], [9.877, 9.325, 18.706], [4.74, 9.653, 20.651], [8.253, 0.3, 18.963], [8.109, 0.699, 24.279], [9.86, 7.09, 23.853], [1.109, 8.386, 24.229], [6.36, 7.093, 23.855], [4.165, 8.017, 16.83], [8.104, 8.384, 24.231], [0.681, 0.924, 17.147], [6.068, 3.142, 15.664], [4.703, 0.587, 17.058], [4.294, 4.3, 20.581], [7.208, 8.232, 15.906], [2.515, 0.906, 15.316], [5.485, 0.135, 13.686], [4.073, 6.472, 13.969], [4.182, 2.06, 20.083], [10.501, 5.061, 13.602], [8.578, 9.441, 14.8], [4.186, 5.655, 17.927], [6.812, -0.044, 14.848], [0.541, 6.933, 17.086], [6.022, 5.826, 15.769], [1.494, 4.295, 17.782], [8.544, 6.021, 16.795], [6.31, 9.511, 18.493], [6.623, 6.854, 18.15], [9.248, 3.492, 17.751]]}, "run_times": ["melt and quench of 2 cells with the learned potential PET-MAD, 64 runs (163 atoms): 2,195 to 5,053 s each on 4 vCPUs (AMD EPYC, Intel Xeon).", "r²SCAN relaxation, 128 runs (163 atoms): 127 to 901 s each on 16 vCPUs (AMD EPYC, Intel Xeon).", "HSE06 single point, 4 runs (163 atoms): 440 to 866 s each on 16 vCPUs (AMD EPYC, Intel Xeon)."]}